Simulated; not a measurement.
{"property": "core-level binding energies and their shifts (XPS)", "surface": "dried amorphous SiO₂, with strained, exposed Si and 1.4 free OH per nm²", "species": "HexSH (hexanethiol), adsorbed whole. Its S is bonded to 1 Si of the surface.", "structure_from": "r²SCAN+rVV10 in our DFT code relaxed it, after a search with a learned potential. It's the lowest structure found in which the adsorbate stays whole, and its reactions, which may lead lower, weren't searched for.", "series": ["Core levels after adsorption of H2S and the thiols, RSH, on dried amorphous SiO₂, with strained, exposed Si and 1.4 free OH per nm², changing the group R", "Core levels after adsorption of HexSH on amorphous SiO₂, changing how the surface is ended"], "slab": "The slab was cut from a glass that the learned potential PET-MAD-S 1.6 quenched from the melt, and that r²SCAN+rVV10 relaxed to zero stress. Its lower part is held, and the cut bonds there are capped with H or OH. That potential chose which silanols to condense, and annealed the top, and r²SCAN+rVV10 then chose among several forms. Here its cell has 58 O, 29 Si, 22 H, 6 C and S in all, on 1.45 nm², which makes 0.69 of the added species per nm². This is one patch of 1.5 nm² of one glass, whose sites differ from each other and from other patches'. It has strained small rings, and hollows about 5 Å deep. Its two silanols are a vicinal pair, with no hydrogen bond. One top Si is strongly flattened, and may be unusually reactive. The clean face is metastable, as a rearranged form of a slab of 95 atoms lies about 2.4 eV lower in r²SCAN+rVV10.", "definition": "A binding energy is the energy that takes one electron out of that atom's core shell, with the other electrons relaxed and the nuclei held, as in the main line of an X-ray photoelectron spectrum (XPS). It counts from the clean face's vacuum level, with the substrate's own lines held where they are on the clean face, as spectra are aligned in practice. A measured spectrum counts from the sample's Fermi level, and so lies several eV lower, so it's the distances between the lines here, the substrate's included, that compare with one. A shift is this line less the other, so that a positive one is a higher binding energy. Its initial-state part is the change in the depth of the shell's Kohn–Sham level without a hole, and its final-state part is the rest, which is negative where the hole is better screened. Satellites, multiplets and vibrations are left out.", "method": "Plane-wave PAW DFT in VASP 6.6.1, in r²SCAN, HSE06 and PBEsol, all on that one structure, with a cutoff of 450 eV, real-space projectors, Gaussian smearing of 0.05 eV, the Γ point, and the Coulomb kernel cut off across the vacuum. The PAW files are O, Si_GW, H, C and S_GW. Each energy is the difference of two self-consistent total energies, with and without the hole (ΔSCF). The hole is spherical and has no spin, and the rest of the core is frozen. The runs have no spin. The electron leaves the slab. Our own classical correction turns the thin slab, with a hole in every cell, into a thick solid with one hole. It treats the hole as a charge in a layered dielectric (after Komsa and Pasquarello, Phys. Rev. Lett. 110, 095505, 2013), whose permittivity is the slab's own answer to a field in r²SCAN. With a hole the bands' fillings are held, with few or no empty bands, so VASP's warnings of too few bands and of their order are expected. The energy is minimised until a step gains under 3 meV, or for at most 16 steps (twice, if those still gain over 30), in PBEsol from the ground state's orbitals, and then in each other functional from the last one's. That aims at the state which grows out of the ground state, though where the hole pulls an empty level down, electrons can drift into it. Charges are Bader's, from critic2, and count the hole's own. They're only a rough guide to a shift, since a hole makes its atom's basin swell, and the border between two atoms of one element moves easily. So a species' gain of Bader electrons overstates what the hole draws from the slab, most of all where its atom is bonded to the surface. A bond here is a distance within about 0.4 Å of the sum of two covalent radii.", "scale": "The calculation gives only differences, so each functional is made to match one measured line of each element, which no shift depends on: S 2p3/2 at 170.2 eV in H2S gas (as given by Jolly, 1980); C 1s at 290.84 eV in CH4 gas (as given by Wang and Chong, 2025); Si 2p3/2 at 107.1 eV in SiH4 gas (our estimate from the 107.3 eV that Ozaki et al., 2016 give for Si 2p, which we take for the doublet's centre); O 1s at 539.9 eV in H2O gas (as given by Ozaki et al., 2016).", "known_errors": "Our lab check was on OH, water and small molecules on oxides, half of them on TiO₂. r²SCAN missed 14 measured shifts between two lines of one element in one sample by 0.30 eV on average, or 11% of their mean size (HSE06 by 0.31 eV and PBEsol by 0.29 eV), and by 1.1 at most, and had the right sign in 14 of the 14 of 0.2 eV or more. It missed 4 distances between lines of unlike elements by 0.34 eV on average, or 0.16% (HSE06 by 0.26 eV and PBEsol by 0.53 eV), and by 0.5 at most. That met our own marks. It had no case like this one, with such a species on this sort of substrate, so these values' errors may be larger. On the molecules by which we chose the PAW files, r²SCAN's shifts differed on average from those of all-electron PySCF, whose whole core relaxes, by 0.29 eV for S (6%; 6 molecules; 0.05 eV in the final-state part alone), 0.05 eV for C (1%; 10 molecules; 0.03 eV in the final-state part alone), 0.18 eV for Si (7%; 6 molecules; 0.11 eV in the final-state part alone) and 0.03 eV for O (2%; 8 molecules; 0.05 eV in the final-state part alone). In tests on a few insulators and semiconductors, a line moved by 0.03 eV on average and 0.16 at most with the holes twice as far apart, at the same coverage (21 holes, in PBEsol); by 0.03 eV on average and 0.10 at most with a thicker slab (9 holes, in PBEsol); by 0.01 eV on average and 0.08 at most with a finer k-mesh (15 holes, in PBEsol); by 0.03 eV on average and 0.13 at most with a cutoff of 600 eV and exact projectors (9 holes, in r²SCAN). Between our thin slabs of one compound, the distance of the substrate's own lines from each other varies by up to about 0.4 eV (0.7 in SrTiO₃). No shift of a surface species from a free molecule was checked against measurements, and such a one also has the error of the face's vacuum level. The lines are for this coverage, and include the field of the species in the other cells. In three PBEsol tests outside metals, a quarter of the coverage moved a line by 0.14 to 0.37 eV, or 14 to 27% of the species' change to the vacuum level. A line also depends on its structure: bonds 0.02 Å shorter moved one molecule's Hf 4f by 0.22 eV.", "substrate": {"about": "Its own lines are of a hole on one atom near the clean slab's middle, which is only 5 Å under its outermost atoms, moved by their initial-state shifts to the mean of that element's atoms there.", "binding_energy_eV": {"Si 2p3/2": {"r²SCAN": 108.81, "HSE06": 108.85, "PBEsol": 108.57}, "O 1s": {"r²SCAN": 538.17, "HSE06": 538.16, "PBEsol": 538.18}}, "standard_deviation_of_those_atoms'_levels_in_r²SCAN_eV": {"Si": 0.18, "O": 0.16}, "electronic_permittivity_in_the_slab's_middle_in_r²SCAN": 2.3, "change_of_the_vacuum_level_from_the_clean_face's_in_r²SCAN_eV": -0.73}, "lines": [{"line": "S 2p3/2", "atom": "S1", "which_is": "S in HexSH, bonded to H and C, and to Si of the surface", "atoms_like_it_with_itself": 1, "bond_lengths_ang": {"H": [1.34], "C": [1.83], "surface Si": [2.34]}, "height_over_the_clean_face's_outermost_heavy_atom_ang": 0.6, "binding_energy_eV": {"r²SCAN": 170.76, "HSE06": 170.83, "PBEsol": 170.7}, "in_r²SCAN": {"bader_charge_without_and_with_the_hole_e": [-0.11, -0.12], "species'_gain_of_bader_electrons_with_the_hole": 0.17, "correction_for_the_hole's_images_already_included_eV": 2.32}}, {"line": "C 1s", "atom": "C2", "which_is": "C in HexSH, bonded to 2 H, C and S", "atoms_like_it_with_itself": 1, "bond_lengths_ang": {"H": [1.09, 1.09], "C": [1.52], "S": [1.83]}, "height_over_the_clean_face's_outermost_heavy_atom_ang": 0.7, "binding_energy_eV": {"r²SCAN": 292.14, "HSE06": 292.21, "PBEsol": 292.11}, "in_r²SCAN": {"bader_charge_without_and_with_the_hole_e": [-0.11, -1.07], "species'_gain_of_bader_electrons_with_the_hole": 0.12, "correction_for_the_hole's_images_already_included_eV": 2.34}}, {"line": "C 1s", "atom": "C3", "which_is": "C in HexSH, bonded to 3 H and C", "atoms_like_it_with_itself": 1, "bond_lengths_ang": {"H": [1.09, 1.09, 1.09], "C": [1.52]}, "height_over_the_clean_face's_outermost_heavy_atom_ang": -0.5, "binding_energy_eV": {"r²SCAN": 289.89, "HSE06": 289.9, "PBEsol": 289.87}, "in_r²SCAN": {"bader_charge_without_and_with_the_hole_e": [0.02, -1.08], "species'_gain_of_bader_electrons_with_the_hole": 0.04, "correction_for_the_hole's_images_already_included_eV": 2.27}}, {"line": "C 1s", "atom": "C4", "which_is": "C in HexSH, bonded to 2 H and 2 C", "atoms_like_it_with_itself": 2, "bond_lengths_ang": {"H": [1.1, 1.1], "C": [1.52, 1.53]}, "height_over_the_clean_face's_outermost_heavy_atom_ang": 0.4, "binding_energy_eV": {"r²SCAN": 290.22, "HSE06": 290.24, "PBEsol": 290.24}, "in_r²SCAN": {"bader_charge_without_and_with_the_hole_e": [0.14, -1.06], "species'_gain_of_bader_electrons_with_the_hole": 0.05, "range_of_the_like_atoms'_initial-state_shifts_from_this_one_eV": [0.0, 0.14], "correction_for_the_hole's_images_already_included_eV": 2.34}}, {"line": "C 1s", "atom": "C5", "which_is": "C in HexSH, bonded to 2 H and 2 C", "atoms_like_it_with_itself": 2, "bond_lengths_ang": {"H": [1.09, 1.1], "C": [1.53, 1.53]}, "height_over_the_clean_face's_outermost_heavy_atom_ang": 0.6, "binding_energy_eV": {"r²SCAN": 290.78, "HSE06": 290.81, "PBEsol": 290.78}, "in_r²SCAN": {"bader_charge_without_and_with_the_hole_e": [0.05, -1.05], "species'_gain_of_bader_electrons_with_the_hole": 0.07, "range_of_the_like_atoms'_initial-state_shifts_from_this_one_eV": [0.0, 0.51], "correction_for_the_hole's_images_already_included_eV": 2.36}}, {"line": "Si 2p3/2", "atom": "Si6", "which_is": "surface Si bonded to 4 O, and to S of the species", "atoms_like_it_with_itself": 1, "bond_lengths_ang": {"O": [1.69, 1.73, 1.73, 1.73], "species S": [2.34]}, "height_over_the_clean_face's_outermost_heavy_atom_ang": -1.5, "binding_energy_eV": {"r²SCAN": 109.2, "HSE06": 109.31, "PBEsol": 108.95}, "shifts": [{"from": "the substrate's own line", "eV": {"r²SCAN": 0.39, "HSE06": 0.46, "PBEsol": 0.37}, "initial-state_part_in_r²SCAN_eV": 0.86, "final-state_part_in_r²SCAN_eV": -0.47}], "in_r²SCAN": {"bader_charge_without_and_with_the_hole_e": [3.15, 3.05], "correction_for_the_hole's_images_already_included_eV": 2.19}}], "agreement_of_the_functionals": {"shifts_whose_sign_they_agree_on": 1, "shifts_whose_sign_they_disagree_on": 0, "their_mean_span": "0.08 eV, or 22% of the shifts' mean size"}, "clean_face's_top_atoms'_binding_energies_in_r²SCAN_eV": ["Si bonded to 4 O, 1.1 Å deep: 109.34"], "structure": {"about": "In Å, with z along the outward normal. The atoms with lines are numbered, and the rest of the species and the slab's nearest atoms follow.", "cell_ang": [[12.048, 0.0, 0.0], [-0.184, 12.041, 0.0], [0.0, 0.0, 23.0]], "atoms": ["S1 0.00 0.00 0.00", "C2 0.91 1.59 0.06", "C3 5.60 3.94 -1.05", "C4 4.98 2.87 -0.15", "C5 3.36 0.90 -0.02", "Si6 -1.00 0.09 -2.11", "C 4.04 1.95 -0.91", "C 2.22 1.47 0.83", "H 6.36 4.52 -0.53", "H 4.84 4.63 -1.41", "H 6.06 3.48 -1.93", "H 4.46 3.36 0.68", "H 5.77 2.26 0.30", "H 3.29 2.54 -1.43", "H 4.62 1.44 -1.68", "H 4.11 0.45 0.64", "H 2.99 0.08 -0.64", "H 2.49 2.48 1.17", "H 2.06 0.88 1.73", "H 0.19 2.27 0.54", "H 1.05 1.91 -0.98", "H 1.05 -0.78 -0.31", "O -0.02 1.08 -3.06", "O -0.05 -1.29 -2.55", "O -1.71 1.54 -1.50", "O -2.51 -0.75 -1.98", "H 1.30 4.01 -0.59", "O 3.75 1.52 -4.24", "O 4.65 -0.80 -3.21", "O -2.33 0.57 -4.50", "O 3.40 4.21 -3.80", "O 3.58 6.86 -2.76", "O -4.24 1.19 -1.59", "O 1.71 4.88 -0.61", "O -3.42 2.72 -3.40", "Si -3.04 2.35 -1.86", "O -2.75 3.86 -1.25", "Si 0.06 1.82 -4.47", "O -3.18 6.35 -0.92", "Si -4.12 -0.36 -2.17", "Si 1.12 -1.75 -3.58", "Si 3.68 -0.11 -4.31", "Si 2.84 5.75 -3.72", "Si 3.01 2.90 -4.72", "O -2.16 -2.05 -4.40", "O 4.09 9.16 -1.60"]}, "run_times": ["the ground state of a slab in VASP, in PBEsol and then r²SCAN and then HSE06, with its answer to a field (116 atoms): 733 s on 16 vCPUs (AMD EPYC).", "a core hole of a slab in VASP, in PBEsol and then r²SCAN and then HSE06, 6 runs (116 atoms): 490 to 941 s each on 16 vCPUs (AMD EPYC, Intel Xeon)."]}